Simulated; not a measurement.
{"formula": "Tl2CeAcSe4", "space_group": "P2/m", "property": "relaxed structure and formation energy", "method": {"name": "r²SCAN+rVV10", "program": "our DFT code", "known_error": "On compounds with a large volume per atom in our tests, it missed measured formation enthalpies by 0.06 eV per atom and volumes by 1.7% on average."}, "notes": ["A learned potential took the relaxation's first steps, and DFT finished it. No distortion of lower symmetry was looked for, except any that an order of spins or orbitals brings, so the crystal may be unstable against one.", "The values with spin–orbit coupling rest on a further run, with no atom moved and the spins started along c. All the others leave it out. In our tests on six compounds, our DFT code and VASP differed by 0.01 eV per atom on average in the coupling's effect on the formation energy.", "The hull is built from a list of measured and predicted phases of these elements, in the same method. Most of those were relaxed by a learned potential and then loosely by DFT, which in a few left the potential's cell as it was.", "Without spin–orbit coupling, which lowers free atoms of Tl, Pb, Bi and Po, the cohesive energy is too high.", "A label such as Tl1 counts that element's sites, in the structure's order.", "The formation energy is relative to hcp Tl, fcc Ce, fcc Ac and trigonal Se.", "Our list of phases has no other structure of this formula, so none was compared.", "r²SCAN leaves the 4f electron of trivalent Ce at the Fermi level, which can make an insulator a metal. A partly filled 4f shell has several states in r²SCAN, and a calculation can end in one that is up to 0.1 eV per atom above the lowest.", "Actinium has no stable isotope, so this crystal is radioactive.", "r²SCAN+rVV10 can choose the wrong magnetic order, or give one to a crystal that really has none.", "The moment on Ce is the spin alone, without the orbital moment, which opposes the spin and is usually larger."], "caution": "Some of these results are doubtful; see the notes after them.", "values": {"formation_energy_eV_per_atom": -1.603, "energy_above_hull_meV_per_atom": 21, "cohesive_energy_eV_per_atom": 4.56, "band_gap_eV": 0.95, "gap_is_direct": true, "least_direct_gap_eV": 0.95, "density_g_per_cm3": 6.99, "volume_Å3_per_atom": 32.43, "magnetic_order": "ferromagnetic", "kind_of_order_is_decided_in_this_method": false, "net_moment_μB_per_formula_unit": 1.0, "formation_energy_with_spin_orbit_eV_per_atom": -1.563, "band_gap_with_spin_orbit_eV": 0.87, "dimensions_of_bonding": 3, "is_polar": false, "nearest_neighbours_Å": {"Ce–Se": 3.0, "Ac–Se": 3.09, "Tl–Se": 3.3}, "neighbours": {"Tl1": "6 Se (2 at 3.30 and 4 at 3.31 Å) [TlSe₆ octahedron, angles 82 to 98°]", "Tl2": "6 Se (4 at 3.38 and 2 at 3.39 Å) [TlSe₆ octahedron, angles 82 to 98°]", "Ce": "6 Se (2 at 3.00 and 4 at 3.01 Å) [CeSe₆ octahedron, angles 85 to 95°]", "Ac": "6 Se (4 at 3.09 and 2 at 3.10 Å) [AcSe₆ octahedron, angles 85 to 95°]", "Se1": "2 Ce at 3.01 Å, 1 Ac at 3.10 Å and 3 Tl (1 at 3.30 and 2 at 3.38 Å)", "Se2": "1 Ce at 3.00 Å, 2 Ac at 3.09 Å and 3 Tl (2 at 3.31 and 1 at 3.39 Å)"}, "lowest_mixture_of_other_formulas": [{"formula": "TlCeSe2", "space_group": "R-3m", "share_of_atoms": 0.5, "formation_energy_eV_per_atom": -1.577, "structure_is_by_analogy": true}, {"formula": "TlAc5Se8", "space_group": "I-4", "share_of_atoms": 0.35, "formation_energy_eV_per_atom": -2.203, "structure_is_by_analogy": true}, {"formula": "Tl2Se", "space_group": "P31m", "share_of_atoms": 0.15, "formation_energy_eV_per_atom": -0.424, "structure_is_by_analogy": true}], "energy_above_that_mixture_meV_per_atom": 21}, "structure": {"cell": {"a": 7.689, "b": 4.44, "c": 8.02, "beta": 108.64}, "sites": [["Tl", "1a", 0, 0, 0], ["Tl", "1e", 0.5, 0.5, 0], ["Ce", "1f", 0, 0.5, 0.5], ["Ac", "1g", 0.5, 0, 0.5], ["Se", "2m", 0.2292, 0, 0.7148], ["Se", "2n", 0.2506, 0.5, 0.2806]], "relaxed_in": "r²SCAN+rVV10", "before_relaxation": {"source": "a calculated one from the Alexandria database", "space_group": "P2/m", "cell": {"a": 7.742, "b": 4.472, "c": 8.129, "beta": 108.5}, "sites": [["Tl", "1a", 0, 0, 0], ["Tl", "1e", 0.5, 0.5, 0], ["Ce", "1f", 0, 0.5, 0.5], ["Ac", "1g", 0.5, 0, 0.5], ["Se", "2m", 0.227, 0, 0.7107], ["Se", "2n", 0.2513, 0.5, 0.2843]]}}, "notes_on_the_results": {"notes": ["Another state ties with parallel spins, which are shown by convention.", "Through its 6 Se, Tl1 shares edges with 6 Tl, 4 Ce and 2 Ac, and corners with 6 Ac. Through its 6 Se, Tl2 shares edges with 6 Tl, 2 Ce and 4 Ac, and corners with 6 Ce. Through its 6 Se, Ce shares edges with 6 Tl, 2 Ce and 4 Ac, and corners with 6 Tl. Through its 6 Se, Ac shares edges with 6 Tl, 4 Ce and 2 Ac, and corners with 6 Tl.", "The magnetic order is undecided, since the lowest states are too close to rank with confidence.", "The gap depends on the order: in r²SCAN+rVV10 and on the same k-points, another state, with opposed spins and no net moment, has a gap that is 0.07 eV wider.", "The magnetic order is in doubt, since the runs that ranked the orders may have filled the orbitals differently.", "The band gap is direct, at the zone-boundary point k = (0, 0.5, 0.5). Both edges of the gap belong to the majority spin. The valence bands are as high at the zone-boundary point k = (0.5, 0.5, 0), to within 0.01 eV. Here k is in the reciprocal axes of the conventional cell.", "Beside the open 4f shell of trivalent Ce, the gap in r²SCAN+rVV10 usually opens at the 4f levels, and one of this size was typically a third of HSE06's in our tests."]}, "run_times": {"relaxation_and_ground_state": ["The learned potential PET-MAD, first guess at the structure, which DFT may not use (8 atoms): 12 s on 4 vCPUs (AMD EPYC).", "Our DFT code, r²SCAN+rVV10 single point, 5 runs (8 atoms): from 93 s (36 k-points, spin-polarised) to 2.8 min (80 k-points, spin-polarised, light settings) on 4 vCPUs (Intel Xeon), summing to 9.9 min.", "Our DFT code, r²SCAN+rVV10 single point, 10 runs (spin-polarised): from 23 s to 5.8 min (both of those: 16 atoms, 40 k-points, light settings) on 16 vCPUs, summing to 22 min.", "Our DFT code, r²SCAN+rVV10 relaxation, 4 runs (spin-polarised): from 2.9 min (16 atoms, 24 k-points, 2 steps) to 6.5 min (8 atoms, 144 k-points, 3 steps) on 16 vCPUs (Intel Xeon), summing to 19 min.", "Our DFT code, r²SCAN+rVV10 relaxation (16 atoms, 72 k-points, spin-polarised, 2 steps): 4.2 min on 32 vCPUs (Intel Xeon).", "Our DFT code, r²SCAN+rVV10 relaxation, with its SCF unconverged, 2 runs (spin-polarised): 2.3 min (8 atoms, 144 k-points) and 4.2 min (16 atoms, 24 k-points) on 16 vCPUs (Intel Xeon).", "Our DFT code, r²SCAN+rVV10 single point with band energies, 3 runs (8 atoms, 144 k-points, spin-polarised): from 2.2 min (bands at 39 k-points) to 4.0 min (bands at 164 k-points) on 16 vCPUs (Intel Xeon), summing to 8.8 min.", "Our DFT code, r²SCAN+rVV10 single point with band energies (8 atoms, 50 k-points, bands at 16 k-points, spin-polarised): 4.6 min on 4 vCPUs (Intel Xeon).", "Our DFT code, r²SCAN+rVV10+SOC single point with band energies (8 atoms, 50 k-points, bands at 16 k-points): 6.8 min on 16 vCPUs (Intel Xeon).", "Together these used 20 vCPU-hours."]}}